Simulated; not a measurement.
{"formula": "Ba4MnSb4", "space_group": "P4_2/nmc", "property": "relaxed structure and formation energy", "method": {"name": "r²SCAN+rVV10", "program": "dft"}, "notes": ["A learned potential took the relaxation's first steps, and DFT finished it. No distortion of lower symmetry was looked for, except any that an order of spins or orbitals brings, so the crystal may be unstable against one.", "The values with spin–orbit coupling rest on a further run, with no atom moved and the spins started along c. All the others leave it out.", "The hull is built from a list of measured and predicted phases of these elements, in the same method. Most of those were relaxed by a learned potential and then loosely by DFT, which in a few left the potential's cell as it was.", "In our tests the cohesive energies of 22 transition metals missed by 0.4 eV per atom on average, and a compound carries its elements' errors in proportion.", "The states at the Fermi level are averaged over about 0.1 eV.", "Our list of phases has no other structure of this formula, so none was compared.", "r²SCAN+rVV10 can give a metal moments that are too large, or that the real one lacks, and can choose the wrong order."], "structure": {"origin_choice": 2, "cell": {"a": 9.968, "c": 7.176}, "sites": [["Ba", "8g", 0.25, 0.018, 0.5624], ["Mn", "2a", 0.75, 0.25, 0.75], ["Sb", "8g", 0.25, 0.5222, 0.0548]], "relaxed_in": "r²SCAN+rVV10", "before_relaxation": {"source": "a calculated one from the Alexandria database", "space_group": "P4_2/nmc", "origin_choice": 2, "cell": {"a": 10.024, "c": 7.244}, "sites": [["Ba", "8g", 0.25, 0.0186, 0.5639], ["Mn", "2a", 0.75, 0.25, 0.75], ["Sb", "8g", 0.25, 0.526, 0.057]]}}, "values": {"formation_energy_eV_per_atom": -1.037, "energy_above_hull_meV_per_atom": 101, "cohesive_energy_eV_per_atom": 3.65, "band_gap_eV": 0.0, "states_at_fermi_level_per_eV_per_atom": 0.49, "unenhanced_sommerfeld_coefficient_mJ_per_K2_per_mol_of_atoms": 1.16, "density_g_per_cm3": 5.08, "volume_Å3_per_atom": 39.61, "magnetic_order": "ferromagnetic", "kind_of_order_is_decided_in_this_method": true, "net_moment_μB_per_formula_unit": 3.02, "formation_energy_with_spin_orbit_eV_per_atom": -1.044, "band_gap_with_spin_orbit_eV": 0.0, "states_at_fermi_level_with_spin_orbit_per_eV_per_atom": 0.61, "dimensions_of_bonding": 3, "is_polar": false, "nearest_neighbours_Å": {"Mn–Sb": 2.67, "Ba–Mn": 3.49}, "neighbours": {"Ba": "1 Mn at 3.49 Å and 6 Sb at 3.56 to 3.66 Å", "Mn": "4 Sb at 2.67 Å and 4 Ba at 3.49 Å", "Sb": "1 Mn at 2.67 Å and 6 Ba at 3.56 to 3.66 Å"}, "lowest_mixture_of_other_formulas": [{"formula": "Ba5Sb4", "space_group": "Cmce", "share_of_atoms": 0.5, "formation_energy_eV_per_atom": -1.316, "structure_is_from": "the Materials Project"}, {"formula": "Ba2MnSb2", "space_group": "Ibam", "share_of_atoms": 0.278, "formation_energy_eV_per_atom": -1.069, "structure_is_from": "our own calculations"}, {"formula": "BaMnSb2", "space_group": "Imm2", "share_of_atoms": 0.222, "formation_energy_eV_per_atom": -0.824, "structure_is_from": "our own calculations"}], "energy_above_that_mixture_meV_per_atom": 101}, "notes_on_the_results": {"notes": ["The formation energy is relative to bcc Ba, antiferromagnetic δ-Mn (lower in r²SCAN+rVV10 than its usual form) and rhombohedral Sb."], "on_the_method": {"known_error": "On compounds with a large volume per atom in our tests, it missed measured formation enthalpies by 0.06 eV per atom and volumes by 1.7% on average. Its competing phases and elements may have used any of our builds. Put on one zero, their energies agreed within 0.13 meV per atom in nine of ten, but about one magnetic run in fifty ended in another state."}}, "run_times": {"relaxation_and_ground_state": ["The learned potential PET-OMat, first guess at the structure, which DFT may not use (18 atoms): 5 s on 4 vCPUs (AMD EPYC).", "r²SCAN+rVV10 single point (18 atoms, 16 k-points, spin-polarised): 48 s on 4 vCPUs (Intel Xeon).", "r²SCAN+rVV10 single point, 8 runs (spin-polarised, light settings): from 6 s (18 atoms, 48 k-points) to 3.0 min (72 atoms, 24 k-points) on 16 vCPUs, summing to 5.1 min.", "r²SCAN+rVV10 relaxation, 7 runs (spin-polarised): from 42 s (18 atoms, 54 k-points, 5 steps) to 6.8 min (72 atoms, 18 k-points, 5 steps) on 16 vCPUs (Intel Xeon), summing to 17 min.", "r²SCAN+rVV10 single point with band energies, 3 runs (18 atoms, 128 k-points, spin-polarised): from 28 s (bands at 60 k-points) to 46 s (bands at 6 k-points) on 16 vCPUs, summing to 1.7 min.", "r²SCAN+rVV10 single point with density of states (18 atoms, 36 k-points, 288-point k-mesh for the density of states, spin-polarised): 65 s on 16 vCPUs (Intel Xeon).", "r²SCAN+rVV10+SOC single point with density of states (18 atoms, 36 k-points, 288-point k-mesh for the density of states): 2.5 min on 16 vCPUs (Intel Xeon).", "Together these used 7.4 vCPU-hours."]}}